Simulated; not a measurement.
{"series": "CH3C(C)C(CH)CH3*, on the clean faces of conductors", "what_changes": "the face", "about": "These values are gathered from the members' own records, and the series may have further members that aren't given here. A pair of members is compared in the methods that have both. The methods disagree on it if two put it in opposite orders, each by more than any stated margin, and it's otherwise too close to tell if one is within that margin. Signs are counted likewise. A percentage is null where the mean size is within the margin. Agreement between methods doesn't show that they're right.", "quantities": [{"quantity": "the energy of 6 CH4(g) → CH3C(C)C(CH)CH3* + 8.5 H2(g), in eV", "methods_and_checks": ["Plane-wave PAW DFT. rev-vdW-DF2 made the structures and vibrations, from starts that learned potentials proposed, and r²SCAN+rVV10, optB88-vdW and RPBE are single points on those structures. optB88-vdW is close kin to rev-vdW-DF2, so their agreement shows little, and RPBE has no dispersion, so it binds large fragments too weakly. A star marks what is adsorbed. Each fragment is alone in its cell on a clean face, where a film that grows is crowded and rough. Energies are electronic, with no zero-point energy unless they say so. Against 9 binding energies of H, O and small molecules on Ru, Rh and Ir, derived from measurements, the mean absolute error was 0.33 eV (29% of the mean size) in rev-vdW-DF2, 0.49 (43%) in r²SCAN+rVV10, 0.33 (29%) in optB88-vdW and 0.29 (25%) in RPBE. In rev-vdW-DF2, all of them were too strong. RPBE's error is mostly that of NH₃ and two alkanes, which it binds too weakly or not at all. In rev-vdW-DF2, 7 differences between them of over 0.2 eV (0.61 on average) were 25% off, and 100% had the right sign. So rev-vdW-DF2 missed our pass mark (0.2 eV and 25%, with differences under 50% off and 85% right in sign). Trends between faces are barely tested. No measured case had a halogen, a precursor or a large ligand, or was on Mo or a compound."], "members": [{"member": "CsCl-type RuSi(110)", "rev-vdW-DF2": 5.91, "r²SCAN+rVV10": 6.54, "optB88-vdW": 6.0, "RPBE": 8.18}, {"member": "Ru(0001)", "rev-vdW-DF2": 3.81, "r²SCAN+rVV10": 4.29, "optB88-vdW": 3.98, "RPBE": 5.99}, {"member": "Ru(10-11)", "rev-vdW-DF2": 3.42, "r²SCAN+rVV10": 3.87, "optB88-vdW": 3.63, "RPBE": 5.64}, {"member": "RuAl(110)", "rev-vdW-DF2": 4.79, "r²SCAN+rVV10": 5.38, "optB88-vdW": 4.87, "RPBE": 6.7}], "agreement": {"margin": 0.05, "all methods but RPBE": {"on_each_member's_sign": {"agree": 4, "disagree": 0}, "on_each_pair's_order": {"agree": 6, "disagree": 0}}, "all methods": {"on_each_member's_sign": {"agree": 4, "disagree": 0}, "on_each_pair's_order": {"agree": 6, "disagree": 0}}, "r²SCAN+rVV10 against rev-vdW-DF2": {"on_each_member's_sign": {"agree": 4, "disagree": 0}, "on_each_pair's_order": {"agree": 6, "disagree": 0}, "mean_difference": 0.537, "mean_absolute_difference_as_percent_of_the_mean_size": 12.0, "mean_absolute_difference_in_changes_between_members_as_percent_of_their_mean_size": 7.7}, "optB88-vdW against rev-vdW-DF2": {"on_each_member's_sign": {"agree": 4, "disagree": 0}, "on_each_pair's_order": {"agree": 6, "disagree": 0}, "mean_difference": 0.137, "mean_absolute_difference_as_percent_of_the_mean_size": 3.1, "mean_absolute_difference_in_changes_between_members_as_percent_of_their_mean_size": 5.6}, "RPBE against rev-vdW-DF2": {"on_each_member's_sign": {"agree": 4, "disagree": 0}, "on_each_pair's_order": {"agree": 6, "disagree": 0}, "mean_difference": 2.15, "mean_absolute_difference_as_percent_of_the_mean_size": 47.9, "mean_absolute_difference_in_changes_between_members_as_percent_of_their_mean_size": 13.3}}}]}